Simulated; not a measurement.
{"formula": "Ba2La2MnW2O12", "space_group": "R-3m", "property": "effective masses", "method": {"name": "r²SCAN+U without spin–orbit coupling or phonons, as the bare bands' conductivity masses, averaged over each edge's carriers at 300 K", "program": "The DFT code and BoltzTraP2 26.3.1"}, "notes": ["A carrier's mass is the harmonic mean over directions.", "The distance to the next band is the least at one k-point, among the states within 0.1 eV of the edge.", "The masses are averaged over magnetic domains.", "Spin–orbit coupling on its heavy atoms can change the masses markedly.", "The moments are held in their order, which a real crystal may have lost at 300 K. Another order, even of nearly the same energy, can halve or double a heavy mass.", "Values are capped at 50 mₑ. A heavier mass is only rough, and the interpolation's noise can make it far too light.", "These masses can depend strongly on the U, and with the same U two codes differed by a quarter in one of our tests. Real carriers in such a crystal may hop as small polarons, which are left out.", "The remaining notes are on the crystal's structure and ground state.", "In our tests on oxides of divalent Mn or Ni, the gap in r²SCAN with a U was mostly too narrow, by up to 1.8 eV.", "r²SCAN+U can choose the wrong magnetic order, or give one to a crystal that really has none."], "caution": "Some of these results are doubtful; see the notes after them.", "structure": {"cell": {"a": 5.72, "c": 27.397}, "sites": [["Ba", "6c", 0, 0, 0.1335], ["La", "6c", 0, 0, 0.2942], ["Mn", "3a", 0, 0, 0], ["W", "6c", 0, 0, 0.4202], ["O", "18h", 0.1517, 0.8483, 0.6277], ["O", "18h", 0.1656, 0.8344, 0.4513]], "relaxed_in": "r²SCAN+U (U = 1.7 eV on Mn and 3 eV on W)", "starting_structure": "a calculated one from the Materials Project"}, "values": {"electron_mass_mₑ": 3.1, "electron_masses_by_direction_mₑ": {"in the ab plane": 2.1, "along c": 20}, "electron_density_of_states_mass_mₑ": 5.3, "effective_density_of_conduction_states_at_300_K_per_cm3": 3e+20, "distance_to_the_next_conduction_band_of_its_spin_eV": 0.05, "hole_mass_mₑ": 3.6, "hole_masses_by_direction_mₑ": {"in the ab plane": 2.4, "along c": "over 50"}, "hole_density_of_states_mass_mₑ": 7.0, "effective_density_of_valence_states_at_300_K_per_cm3": 4.7e+20, "distance_to_the_next_valence_band_of_its_spin_eV": 0.04}, "ground_state": {"method": "r²SCAN+U", "program": "dft", "energy_above_hull_meV_per_atom": 41, "magnetic_order": "antiferromagnetic"}, "notes_on_the_results": {"notes": ["Holes: 2.38 mₑ in the ab plane and 1200 along c, with a harmonic mean of 3.57. Their density-of-states mass, with all bands and valleys, is 7.02 mₑ. At the edge's own wavevector, the next band of its spin lies 0.23 eV lower. Among the states within 0.1 eV of the edge, that vertical distance falls to about 0.04 eV.", "The magnetic cell is twice as large as the crystal's primitive cell. That folds the bands, so the next band can be the same one, brought from another wavevector."], "on_the_method": {"known_error": "We have no test on magnets or on bands as narrow as its electrons' and holes', whose masses depend strongly on the functional and the U, and whose real carriers often hop as small polarons."}}, "run_times": {"this_property": ["r²SCAN+U single point with band energies, 6 runs (38 atoms, 100 k-points, spin-polarised): from 66 s (bands at 1 k-point) to 7.3 min (bands at 320 k-points) on 16 vCPUs, summing to 27 min.", "BoltzTraP2, band interpolation and Boltzmann transport (38 atoms, 22 bands, 533 irreducible k-points): 8 s on 4 vCPUs (Intel Xeon).", "Together these used 7.3 vCPU-hours."]}}